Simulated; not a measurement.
{"formula": "IOF3", "space_group": "P2_12_12_1", "property": "spin–orbit splittings at the band edges", "method": {"name": "r²SCAN with spin–orbit coupling", "program": "dft", "known_error": "In our tests on 11 semiconductors with no atom heavier than tellurium, r²SCAN's split-off energies were typically 5% under the measured ones (in Carrier and Wei, arXiv:cond-mat/0403409), while its gaps are usually too narrow, and its spin splittings have had only one test against measurement (Sakano et al., arXiv:1205.3005)."}, "notes": ["The bands, and so the gap, were made self-consistent with spin–orbit coupling, with no atom moved.", "Coordinates of k are in the reciprocal axes of the conventional cell.", "The remaining notes are on the crystal's structure and ground state.", "The gap of a halide in r²SCAN+rVV10 is typically 25 to 35% too narrow, by our tests.", "With spin–orbit coupling a gap in r²SCAN+rVV10 is usually too narrow, so it needn't be nearer the real one than the gap without."], "caution": "The crystal's structure or ground state is in some doubt; see the notes after the results.", "values": {"r²SCAN_gap_without_the_coupling_eV": 3.98, "r²SCAN_gap_with_the_coupling_eV": 3.66, "valence_top_at": "near k = (0.04, 0, 0)", "conduction_bottom_at": "near k = (0.23, 0, 0)", "valence_spin_splitting_meV": 8, "valence_spin_splitting_coefficient_α_eV_Å": 0.07, "conduction_spin_splitting_meV": 520}, "structure": {"cell": {"a": 4.954, "b": 5.37, "c": 11.132}, "sites": [["I", "4a", 0.1563, 0.0667, 0.0903], ["O", "4a", 0.1854, 0.6578, 0.5315], ["F", "4a", 0.0335, 0.2813, 0.2197], ["F", "4a", 0.038, 0.0081, 0.6839], ["F", "4a", 0.1787, 0.1222, 0.4611]], "relaxed_in": "r²SCAN+rVV10", "starting_structure": "a calculated one from the Materials Project"}, "ground_state": {"method": "r²SCAN+rVV10", "program": "dft", "energy_above_hull_meV_per_atom": 6, "magnetic_order": "none"}, "notes_on_the_results": {"notes": ["Without the coupling, neither edge is a threefold level that lies clear of the other bands, so no split-off energy is given.", "Spins at the valence edge: the band's two branches lie 7.7 meV apart. The edge lies 0.053 Å⁻¹ from Γ, where time reversal makes them meet, and under 1 meV higher than the band there. Near Γ they part by 2αk, with a linear coefficient α of 0.07 eV Å across [0 1 0] and next to nothing along it. The spins turn the opposite way to k as k goes round the point, in Dresselhaus's pattern. Their component along any one axis makes up at most 56% of their squared length, with each direction of k weighted by its splitting squared. Rashba's pattern makes up 0% of the spins' squared length, with the same weights.", "Spins at the conduction edge: the band's two branches lie 517 meV apart, with their spins along [1 0 0]. The edge is a valley away from the k-points at which time reversal makes them meet, so it has no linear coefficient. Of such points the band comes nearest to the edge at Γ, 281 meV higher, near which its branches part by 2αk, with α of 1.47 eV Å along [1 0 0], 0.32 along [0 0 1], and next to nothing at right angles to both.", "The remaining notes are on the crystal's structure and ground state.", "Learned potentials relaxed some other structures of this formula and put them higher, and DFT didn't calculate them, so one may still be lower."]}, "run_times": {"this_property": ["r²SCAN single point, 2 runs (20 atoms): 19 s (32 k-points) and 32 s (144 k-points) on 4 vCPUs (AMD EPYC).", "r²SCAN single point with band energies (20 atoms, 32 k-points, bands at 73 k-points): 17 s on 16 vCPUs (AMD EPYC).", "r²SCAN single point with band energies (20 atoms, 32 k-points, bands at 12 k-points): 24 s on 4 vCPUs (AMD EPYC).", "r²SCAN+SOC single point with band energies (20 atoms, 32 k-points, with a search for the band edges over many further k-points): 79 s on 16 vCPUs (AMD EPYC).", "Together these used 31 vCPU-minutes."]}}